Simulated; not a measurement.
{"material": "amorphous Hf₅₇Al₄₃ oxynitride with 21% N", "nominal_atomic_percent": {"Al": 16.44, "Hf": 21.79, "N": 12.97, "O": 48.79}, "how_its_cells_were_made": "The learned potential PET-MAD-S 1.6 cooled 6 melts of about 102 atoms (starting temperature 4000 to 4500 K) at 88 to 98 K/ps, with its pressure corrected to DFT's, to 45% of their starting temperature, and then to 300 K in a few ps. VASP, in r²SCAN+rVV10 without spin, then relaxed each glass's atoms and volume at 0 K. Springs kept the hot anions from pairing. So fast a quench leaves more disorder than a real glass has, and the composition may really crystallise or unmix.", "cell": "Number 5 of 6. One cell's values scatter about the glass's.", "atoms_in_the_cell": {"Al": 17, "Hf": 22, "N": 13, "O": 50}, "structure": {"method": "A learned potential's quench, last relaxed in r²SCAN+rVV10 by our DFT code.", "cubic_cell_side_angstrom": 10.679, "positions_angstrom": {"Al": [[0.75, 10.22, 3.85], [0.57, 1.13, 9.7], [8.66, 5.33, 9.7], [10.59, 4.58, 0.7], [5.29, 7.13, 4.8], [6.73, 5.64, 7.36], [0.36, 1.99, 2.17], [1.89, 3.71, 9.0], [1.56, 9.12, 0.78], [6.13, 0.79, 7.96], [7.93, 3.07, 3.15], [2.17, 9.51, 7.8], [8.9, 1.24, 5.38], [3.93, 1.67, 6.85], [2.53, 7.95, 5.15], [7.15, 8.75, 2.01], [10.48, 7.87, 9.11]], "Hf": [[5.48, 3.62, 9.48], [1.11, 4.91, 3.88], [0.42, 6.31, 6.77], [5.45, 1.19, 1.82], [5.0, 8.49, 7.39], [9.88, 7.67, 1.79], [8.52, 2.07, 0.55], [3.52, 0.92, 9.98], [4.0, 6.86, 2.22], [6.34, 3.36, 6.02], [3.33, 4.64, 6.36], [3.09, 1.96, 4.12], [8.88, 2.82, 8.33], [2.54, 6.56, 9.48], [8.04, 8.68, 6.87], [4.7, 8.72, 10.51], [6.68, 5.7, 1.57], [8.72, 6.13, 4.48], [0.98, 1.96, 6.52], [8.1, 10.02, 9.85], [3.0, 3.92, 1.08], [6.2, 10.41, 4.78]], "N": [[2.98, 7.84, 0.58], [5.89, 7.7, 1.18], [4.44, 10.49, 0.73], [9.38, 3.7, 10.31], [6.24, 8.52, 5.53], [4.48, 2.96, 5.48], [1.37, 7.85, 8.18], [1.79, 3.37, 5.06], [6.59, 9.75, 8.51], [5.39, 4.4, 7.56], [4.73, 1.77, 8.52], [1.98, 6.19, 5.42], [0.9, 3.72, 2.04]], "O": [[7.16, 5.27, 5.61], [2.66, 2.91, 7.5], [4.78, 5.14, 1.23], [3.81, 2.75, 2.48], [9.33, 7.44, 6.0], [7.2, 2.52, 9.6], [8.0, 4.8, 3.05], [9.26, 0.92, 9.31], [3.72, 9.79, 8.78], [5.2, 0.29, 6.47], [1.69, 10.49, 10.41], [6.92, 5.25, 10.29], [3.24, 8.86, 6.5], [10.48, 0.65, 4.89], [6.88, 7.29, 7.78], [10.46, 1.27, 0.67], [7.52, 2.16, 4.58], [8.46, 8.82, 0.77], [8.11, 4.66, 8.02], [3.51, 4.54, 9.7], [9.64, 2.41, 6.45], [1.54, 0.95, 3.03], [0.32, 8.03, 0.08], [1.82, 5.19, 7.86], [9.87, 6.29, 8.71], [10.42, 6.37, 3.21], [4.72, 0.69, 3.7], [2.05, 2.39, 10.28], [7.25, 1.94, 7.16], [10.16, 5.05, 5.38], [1.22, 0.37, 8.01], [7.18, 0.48, 0.52], [2.64, 5.5, 2.58], [0.55, 9.23, 2.28], [4.58, 6.48, 6.25], [8.04, 10.43, 5.77], [6.79, 10.21, 2.86], [2.64, 0.88, 5.85], [9.29, 8.98, 8.5], [9.33, 5.99, 0.73], [1.34, 5.09, 10.46], [5.65, 6.18, 3.4], [9.31, 2.21, 2.6], [1.18, 8.93, 4.86], [4.59, 2.47, 0.29], [4.34, 7.28, 8.95], [8.14, 7.6, 3.0], [0.36, 2.75, 8.47], [6.88, 2.78, 1.8], [3.85, 7.91, 3.94]]}}, "density": {"method": "The volume that VASP's r²SCAN+rVV10 gave after the learned potential's quench.", "known_error": "It was 4% from the measured density (root mean square) in 45 oxide glasses and dense films.", "g_per_cm3": 7.32}, "thermal_conductivity": {"method": "Calculated by the harmonic theory of Allen and Feldman, in r²SCAN+rVV10 without spin, by our plane-wave PAW DFT code. That relaxed the cell's atoms again at its volume, to 0.003 eV/Å, and found its force constants by perturbation theory, at 500 eV and Γ. They were interpolated to 4×4×4 wavevectors, with the long-ranged forces of the Born charges. A mode's diffusivity sums its couplings to the others by the heat flux, and we gave that sum's delta function a Gaussian's standard deviation of 1.3 meV, which is four spacings of the lower half of the modes. The modes have Bose–Einstein statistics, and the structure is frozen at every temperature. Anharmonicity, the long free paths of sound waves, any electrons' heat and a film's interfaces are left out.", "known_error": "It usually reads low, and it failed its check on films. For about 55 bulk oxide glasses at room temperature, it gave a median 0.8 of the measured value, and 0.65 to 1.1 for eight in ten. About a quarter of those were measured as diffusivities, which we multiplied by our own heat capacities. For 19 oxide and nitride films the median was 0.8 too, but that range was 0.5 to 1.6, and it predicted the changes between one laboratory's films no better than assuming none. In–Zn and In–Ga–Zn oxides read 0.45 to 0.75, and no oxide of Hf or Zr could be checked. Other temperatures are nearly unchecked, and the cold values can be much lower still, as Si₃N₄'s was at 100 K.", "at_300_k_w_per_m_k": 0.797, "along_x_y_and_z_at_300_k_w_per_m_k": [0.804, 0.751, 0.835], "by_temperature_w_per_m_k": {"100 K": 0.353, "150 K": 0.506, "200 K": 0.63, "250 K": 0.725, "300 K": 0.797, "400 K": 0.89, "500 K": 0.944, "600 K": 0.978}}, "dielectric_response": {"method": "Perturbation theory in r²SCAN+rVV10 by our DFT code, on a shifted 2×2×2 mesh, with the ions' part from the harmonic modes at Γ. One soft mode can dominate that part in a cell.", "known_error": "These weren't themselves checked against measurements. In 356 oxide cells both constants were a median 2% above those of a method in VASP, whose static constant erred by about 25% against measured oxides. That one was 1.6 to 1.8 times too high for five of nine films with much La or Zr, and only 0.4 to 0.6 of the four highest measured constants, those of Nb₂O₅, SrTa₂O₆, LaLuO₃ and a bismuth borate.", "electronic_dielectric_constant": 4.26, "static_dielectric_constant": 16.5, "mean_born_charges_e": {"Al": 2.87, "Hf": 4.73, "N": -2.78, "O": -2.33}}, "run_times": ["r²SCAN+rVV10 relaxation, perturbation theory with a field and Allen–Feldman sums in our DFT code (102 atoms): 780 s on 16 vCPUs (AMD EPYC)."]}